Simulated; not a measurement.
{"material": "amorphous Ge₄₁As₂₁Te₂₂Se₁₆", "nominal_atomic_percent": {"As": 21.0, "Ge": 41.0, "Se": 16.0, "Te": 22.0}, "how_its_cells_were_made": "A learned potential (a NEP) cooled 6 melts of about 100 atoms (starting temperature 1200 K) at 0.7 K/ps, under 0.3 GPa, and another, PET-MAD, annealed them. VASP, in r²SCAN+rVV10 without spin, then relaxed each glass's atoms and volume at 0 K. The melts were cooled under a load, which was chosen to bring six trial glasses near their measured densities. So fast a quench leaves more disorder than a real glass has, and the composition may really crystallise or unmix.", "cell": "Number 6 of 6. One cell's values scatter about the glass's.", "atoms_in_the_cell": {"As": 22, "Ge": 42, "Se": 16, "Te": 22}, "structure": {"method": "A learned potential's quench, last relaxed in r²SCAN+rVV10 by our DFT code.", "cubic_cell_side_angstrom": 14.227, "positions_angstrom": {"As": [[13.11, 10.83, 4.77], [12.88, 8.79, 1.0], [5.9, 9.08, 12.55], [1.15, 6.8, 12.0], [10.74, 2.59, 11.91], [7.09, 10.92, 11.42], [6.39, 0.04, 12.56], [10.94, 5.88, 9.59], [12.48, 7.15, 4.37], [12.22, 6.24, 7.51], [12.41, 8.74, 7.7], [10.08, 6.14, 6.18], [2.87, 1.87, 7.72], [12.65, 2.11, 13.44], [8.93, 5.37, 8.24], [7.29, 4.64, 4.08], [2.67, 11.45, 3.96], [13.93, 8.66, 5.73], [0.37, 1.57, 11.94], [0.41, 11.76, 3.07], [0.68, 5.04, 1.46], [2.47, 1.11, 5.41]], "Ge": [[3.73, 1.27, 14.07], [13.24, 13.97, 7.72], [9.24, 10.13, 10.47], [7.92, 13.58, 6.09], [5.18, 3.41, 3.68], [5.74, 10.45, 0.39], [13.33, 13.94, 1.92], [0.07, 3.18, 10.11], [9.15, 4.61, 0.76], [3.65, 12.95, 2.24], [4.5, 12.66, 7.31], [11.87, 3.64, 9.97], [0.91, 2.75, 4.14], [10.07, 8.52, 6.89], [6.1, 13.09, 10.44], [2.27, 6.32, 14.22], [2.46, 12.93, 5.93], [0.52, 11.88, 10.86], [10.35, 13.83, 3.85], [13.99, 7.07, 2.46], [7.38, 2.22, 11.68], [8.33, 2.9, 8.07], [5.99, 10.63, 7.88], [0.63, 10.28, 1.09], [11.93, 9.29, 3.22], [4.86, 1.21, 4.75], [8.04, 12.52, 13.03], [12.89, 4.38, 0.19], [0.44, 1.91, 8.0], [11.65, 3.12, 5.66], [7.96, 7.72, 13.12], [3.56, 7.66, 8.9], [4.94, 3.13, 1.18], [3.51, 4.22, 7.12], [4.25, 4.62, 11.49], [11.94, 10.99, 13.42], [2.53, 8.6, 1.21], [1.89, 4.84, 10.54], [10.05, 4.81, 12.76], [9.39, 10.36, 5.41], [11.02, 11.89, 9.9], [5.94, 4.77, 7.71]], "Se": [[0.78, 12.12, 7.35], [9.58, 9.68, 3.15], [9.9, 8.9, 12.46], [1.78, 7.95, 3.39], [12.05, 6.09, 12.98], [14.13, 3.64, 6.3], [5.74, 0.57, 6.92], [5.43, 6.32, 9.58], [5.15, 2.53, 10.64], [8.1, 5.74, 11.71], [3.92, 11.97, 0.02], [7.81, 11.49, 0.95], [13.21, 13.81, 10.34], [2.29, 0.62, 1.83], [10.57, 12.34, 6.0], [11.33, 12.57, 1.95]], "Te": [[10.5, 13.13, 12.32], [7.48, 2.59, 0.41], [3.06, 4.72, 4.53], [3.61, 12.96, 9.78], [2.44, 8.82, 10.96], [6.87, 11.03, 5.37], [10.99, 1.96, 8.12], [8.39, 2.56, 5.34], [2.08, 3.22, 13.28], [6.44, 6.5, 5.68], [8.22, 8.53, 8.71], [8.25, 6.95, 1.38], [5.98, 13.89, 2.96], [11.19, 3.97, 2.22], [12.77, 9.97, 11.0], [4.76, 5.73, 0.71], [1.7, 6.02, 8.09], [12.73, 0.78, 4.62], [3.95, 9.11, 6.84], [4.9, 9.05, 2.35], [0.24, 12.33, 13.66], [8.2, 13.24, 8.82]]}}, "density": {"method": "The volume that VASP's r²SCAN+rVV10 gave after the learned potential's quench.", "known_error": "It was about 4% under the measured density in 32 chalcogenide glasses and films.", "g_per_cm3": 5.06}, "thermal_conductivity": {"method": "Calculated by the harmonic theory of Allen and Feldman, in r²SCAN+rVV10 without spin, by our plane-wave PAW DFT code. That relaxed the cell's atoms again at its volume, to 0.003 eV/Å, and found its force constants by perturbation theory, at 300 eV and Γ. They were interpolated to 4×4×4 wavevectors, with the long-ranged forces of the Born charges. A mode's diffusivity sums its couplings to the others by the heat flux, and we gave that sum's delta function a Gaussian's standard deviation of 0.4 meV, which is four spacings of the lower half of the modes. The modes have Bose–Einstein statistics, and the structure is frozen at every temperature. Anharmonicity, the long free paths of sound waves, any electrons' heat and a film's interfaces are left out.", "known_error": "It usually reads low, and it failed its check on changes. For about 35 chalcogenide glasses and films at room temperature, it gave a median of about 0.75 of the measured value, and 0.6 to 1.15 for eight in ten. Most bulk selenides read about 0.7, as did Ge₂Sb₂Te₅, the best-measured film, while one laboratory's films and two Te-rich glasses mostly read high. It followed the changes among bulk Ge–Ga–Se glasses, but among like tellurides it did worse than assuming none. Other temperatures are unchecked, and many such glasses soften or crystallise below 600 K.", "at_300_k_w_per_m_k": 0.169, "along_x_y_and_z_at_300_k_w_per_m_k": [0.188, 0.158, 0.16], "by_temperature_w_per_m_k": {"100 K": 0.152, "150 K": 0.162, "200 K": 0.165, "250 K": 0.167, "300 K": 0.169, "400 K": 0.17, "500 K": 0.17, "600 K": 0.17}}, "dielectric_response": {"method": "Perturbation theory in r²SCAN+rVV10 by our DFT code, on one shifted k-point, with the ions' part from the harmonic modes at Γ. One soft mode can dominate that part in a cell.", "known_error": "These weren't checked against measurements, and defect levels in a quenched cell's gap can inflate them. In 99 chalcogenide cells the electronic constant was a median 6% above that of a method in VASP, and the static one 9%. In this cell, the program warned that the k-points may be too few for this response.", "electronic_dielectric_constant": 14.1, "static_dielectric_constant": 24.1, "mean_born_charges_e": {"As": -0.29, "Ge": 1.87, "Se": -2.23, "Te": -1.66}}, "run_times": ["r²SCAN+rVV10 relaxation, perturbation theory with a field and Allen–Feldman sums in our DFT code (102 atoms): 1,181 s on 16 vCPUs (AMD EPYC)."]}